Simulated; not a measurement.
{"formula": "Er2Rh3Si", "space_group": "R-3m", "property": "surface energy and work function", "of": {"face": "(0 0 0 1)", "termination": "half a plane of Si, with Er at 0.42 Å beneath it as cut"}, "method": {"name": "r²SCAN on a slab", "program": "our DFT code", "known_error": "In our r²SCAN tests, work functions were 0.2 eV too low on average and up to 0.7 (37 faces of 16 crystals), and five elements' mean surface energies within 21% of measurement; compounds' are untested."}, "notes": ["The surface stress is rough: in our test on one face of a metal, it went from 0.8 to 1.9 N/m with the mesh and the thickness.", "The cut leaves half of one plane on each side, and a face that ends in a whole plane can have very different values.", "The cut breaks 22.7 Er–Rh (2.82 Å), 11.4 Er–Er (3.30 Å), 11.4 Er–Si (3.22 Å) and 11.4 Rh–Si (2.49 Å) bonds per nm², for the two new faces together.", "The slab is bare and stoichiometric. A learned potential (PET-OMat) chose its cut and starting positions, from which r²SCAN relaxed it. A reconstruction may have been missed, and no other thickness was tried.", "The remaining notes are on the crystal's structure and ground state.", "Er is calculated as trivalent, with its 4f electrons held in the core, so their moment and levels are left out. Its PAW file is pslibrary's, regenerated with an added f projector that was set by agreement with VASP."], "structure": {"cell": {"a": 5.521, "c": 11.462}, "sites": [["Er", "6c", 0, 0, 0.3701], ["Rh", "9d", 0.5, 0, 0.5], ["Si", "3a", 0, 0, 0]], "relaxed_in": "r²SCAN", "starting_structure": "a calculated one from the Materials Project", "slab": {"atoms": 48, "thickness_A": 15.3, "surface_cell": {"a": 5.52, "b": 9.56, "gamma": 90.0}}}, "values": {"surface_energy_J_per_m2": 1.99, "work_function_eV": 3.06, "tensile_surface_stress_averaged_over_directions_N_per_m": 3.2, "outer_atoms_move_out_from_slab_middle_A": {"Si": -0.17}}, "ground_state": {"method": "r²SCAN", "program": "our DFT code", "energy_above_hull_meV_per_atom": 10, "magnetic_order_without_4f_moments": "none"}, "notes_on_the_results": {"notes": ["Another cut of this face gives 2.0 J/m², as the mean of its two sides."]}, "run_times": {"this_property": ["The learned potential PET-OMat, first guess at the structure, which DFT may not use (6 atoms): 19 s on 4 vCPUs (Intel Xeon).", "The learned potential PET-OMat, screening and relaxations of candidate slabs, 3 runs (at most 112 atoms): from 50 s (1 face) to 2.4 min (12 faces) on 16 vCPUs (AMD EPYC), summing to 4.3 min.", "Our DFT code, r²SCAN relaxation in a fixed cell, 6 runs (cell with vacuum): from 40 s (24 atoms, 49 k-points, 6 steps) to 4.2 min (48 atoms, 28 k-points, 7 steps) on 16 vCPUs, summing to 10 min.", "Our DFT code, r²SCAN single point, 9 runs: from 19 s (24 atoms, 100 k-points, cell with vacuum) to 2.0 min (48 atoms, 66 k-points, cell with vacuum) on 16 vCPUs, summing to 8.4 min.", "Our DFT code, r²SCAN single point, 3 runs (6 atoms): from 38 s (1,700 k-points) to 69 s (1,980 k-points) on 4 vCPUs (AMD EPYC), summing to 2.5 min.", "Together these used 6.3 vCPU-hours.", "These runs were for 6 cuts of its faces together."]}}